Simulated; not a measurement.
{"formula": "CuCoMn4S8", "space_group": "F-43m", "property": "relaxed structure and formation energy", "method": {"name": "r²SCAN", "program": "dft", "known_error": "On magnetic metals in our tests, it missed measured formation enthalpies by 0.08 eV per atom and volumes by 2% on average. Its competing phases and elements may have used any of our builds. Put on one zero, their energies agreed within 0.13 meV per atom in nine of ten, but about one magnetic run in fifty ended in another state."}, "notes": ["A learned potential took the relaxation's first steps, and DFT finished it. No distortion of lower symmetry was looked for, except any that an order of spins or orbitals brings, so the crystal may be unstable against one.", "The hull is built from a list of measured and predicted phases of these elements, in the same method. Most of those were relaxed by a learned potential and then loosely by DFT, which in a few left the potential's cell as it was.", "In our tests the cohesive energies of 22 transition metals missed by 0.4 eV per atom on average, and a compound carries its elements' errors in proportion.", "The states at the Fermi level are averaged over about 0.1 eV.", "A label such as S1 counts that element's sites, in the structure's order.", "Our list of phases has no other structure of this formula, so none was compared.", "Without a U, r²SCAN can turn an insulating sulfide or selenide with moments into a metal, as r²SCAN did GaV₄S₈ in our tests, though most such metals had no gap in HSE06 either.", "r²SCAN can give a metal moments that are too large, or that the real one lacks, and can choose the wrong order."], "values": {"formation_energy_eV_per_atom": -0.809, "energy_above_hull_meV_per_atom": 5, "cohesive_energy_eV_per_atom": 4.04, "band_gap_eV": 0.0, "states_at_fermi_level_per_eV_per_atom": 0.31, "unenhanced_sommerfeld_coefficient_mJ_per_K2_per_mol_of_atoms": 0.74, "density_g_per_cm3": 4.1, "volume_Å3_per_atom": 17.32, "magnetic_order": "ferrimagnetic", "kind_of_order_is_decided_in_this_method": true, "net_moment_μB_per_formula_unit": 12.0, "dimensions_of_bonding": 3, "is_polar": false, "nearest_neighbours_Å": {"Co–S": 2.23, "Cu–S": 2.25, "Mn–S": 2.41}, "neighbours": {"Cu": "4 S at 2.25 Å [CuS₄ tetrahedron]", "Co": "4 S at 2.23 Å [CoS₄ tetrahedron]", "Mn": "6 S (3 at 2.41 and 3 at 2.43 Å) [MnS₆ octahedron]", "S1": "1 Co at 2.23 Å and 3 Mn at 2.43 Å", "S2": "1 Cu at 2.25 Å and 3 Mn at 2.41 Å"}, "shortest_distances_of_other_pairs_Å": {"Mn–Mn": 3.49}, "lowest_mixture_of_other_formulas": [{"formula": "MnS", "space_group": "F-43m", "share_of_atoms": 0.286, "formation_energy_eV_per_atom": -1.12, "structure_is_from": "the Materials Project"}, {"formula": "CuCo2S4", "space_group": "Fd-3m", "share_of_atoms": 0.25, "formation_energy_eV_per_atom": -0.516, "structure_is_from": "the Materials Project"}, {"formula": "CuMn2S4", "space_group": "Fd-3m", "share_of_atoms": 0.25, "formation_energy_eV_per_atom": -0.788, "structure_is_by_analogy": true}, {"formula": "MnS2", "space_group": "P-3m1", "share_of_atoms": 0.214, "formation_energy_eV_per_atom": -0.782, "structure_is_by_analogy": true}], "energy_above_that_mixture_meV_per_atom": 5}, "structure": {"cell": {"a": 9.899}, "sites": [["Cu", "4a", 0, 0, 0], ["Co", "4c", 0.25, 0.25, 0.25], ["Mn", "16e", 0.6254, 0.6254, 0.6254], ["S", "16e", 0.38, 0.38, 0.38], ["S", "16e", 0.8687, 0.8687, 0.8687]], "relaxed_in": "r²SCAN", "before_relaxation": {"source": "a calculated one, made by putting other elements into a structure from the Materials Project or the Crystallography Open Database and relaxing it with the learned potential PET-OMat", "space_group": "F-43m", "cell": {"a": 9.642}, "sites": [["Cu", "4a", 0, 0, 0], ["Co", "4c", 0.25, 0.25, 0.25], ["Mn", "16e", 0.6241, 0.6241, 0.6241], ["S", "16e", 0.3802, 0.3802, 0.3802], ["S", "16e", 0.8662, 0.8662, 0.8662]]}}, "notes_on_the_results": {"notes": ["Through its 4 S, Cu shares corners with 12 Mn. Through its 4 S, Co shares corners with 12 Mn. Through its 6 S, Mn shares edges with 6 Mn, and corners with 3 Cu and 3 Co.", "The formation energy is relative to fcc Cu, ferromagnetic fcc Co (lower in r²SCAN than its usual form), antiferromagnetic δ-Mn (lower in r²SCAN than its usual form) and orthorhombic S₈.", "The MnS in the mixture lies 45 meV per atom below its usual form, which is in space group Fm-3m (COD 9008675)."]}, "run_times": {"relaxation_and_ground_state": ["The learned potential PET-OMat, first guess at the structure, which DFT may not use (14 atoms): 9 s on 4 vCPUs (AMD EPYC).", "r²SCAN single point (14 atoms, 4×4×4 k-mesh, spin-polarised): 1.9 min on 4 vCPUs (AMD EPYC 9R45).", "r²SCAN relaxation (14 atoms, 6×6×6 k-mesh, spin-polarised, 6 steps): 42 s on 4 vCPUs (Intel Xeon 6975P-C).", "r²SCAN relaxation (14 atoms, 6×6×6 k-mesh, spin-polarised, 8 steps): 32 s on 16 vCPUs (AMD EPYC).", "r²SCAN single point, 11 runs (spin-polarised): from 12 s (14 atoms, 6×6×6 k-mesh, light settings) to 3.0 min (28 atoms, 108 k-points, light settings) on 4 vCPUs, summing to 15 min.", "r²SCAN single point with band energies, 2 runs (14 atoms, 7×7×7 k-mesh, spin-polarised): 20 s (bands at 2 k-points) and 51 s (bands at 45 k-points) on 4 vCPUs.", "Together these used 86 vCPU-minutes."]}}